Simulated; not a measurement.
{"material": "amorphous As₁₁Se₆₁Te₂₈", "family": "selector and phase-change alloys", "design": {"base": "Se", "second": "Te", "second_percent": 28, "third": "As", "third_percent": 11, "fourth": null, "fourth_percent": 0}, "nominal_atomic_percent": {"As": 11.0, "Se": 61.0, "Te": 28.0}, "method": "One cell of this glass. A learned potential (a NEP) made a melt of about 99 atoms at 1400 K. The DFT code then cooled it on r²SCAN+rVV10's own forces, from 1200 to 300 K at 14 K/ps under 0.3 GPa, at Γ, with large-core PAW datasets, a cutoff of 300 eV, a smearing of 0.15 eV, steps of 10 fs and a loose convergence of the electrons. It then relaxed the atoms and the volume at 0 K, with its usual datasets. One cell's values scatter about the glass's. The load was chosen to bring six trial glasses near their measured densities when a learned potential cooled them. So fast a quench leaves more disorder than a real glass has, and the composition may really crystallise or unmix. The DFT code calculated the cells in r²SCAN+rVV10 at Γ, without spin. A cell counts as relaxed if no force is over 0.15 eV/Å. A learned potential proposes how the ions follow a strain or a field, and directions in which it slides are pinned. That can leave one cell's modulus a fifth too high. The moduli are Voigt's averages, an upper bound. Neighbours are counted within 0.4 Å of the sum of their covalent radii but not across four-membered rings, and their means are over the atoms. The mean bond length averages each kind of bond's median. The formation energy is from the elements' crystals, in the same build and at the same cutoff but on their own k-meshes, with no correction. The electrons' responses are plain r²SCAN's. ε∞ and the Born charges are by perturbation theory, on a shifted 2×2×2 mesh. The spectrum is the DFT code's, of independent electrons on a 2×2×2 mesh, with the empty bands raised by HSE06's shift. Tauc's line is fitted where α is 100,000 to 400,000 per cm. The index is at 1550 nm, from that spectrum alone. The index leaves out the defects' absorption, below the Tauc gap or under 0.25 eV in r²SCAN. From that cut up to the foot of the range of Tauc's fit, or to 0.2 eV above the cut if that is higher, ε₂ is capped by a curve of Tauc's form, (1 − cut/E)², which is scaled to meet the spectrum there, so that ε₂ falls to zero with no step. That shape is a choice. The cut, and the share of ε₂ that the cap keeps, are the whole glass's. A nearly gapless cell's index can be a fifth from the others'. In plain r²SCAN this cell's gap is 1.01 eV at Γ, but 0.92 eV on the spectrum's mesh, so a gap at Γ overstates its band gap.", "check_against_measurements": "None of these values has been checked against measurements.", "atoms_in_the_cell": {"As": 12, "Se": 61, "Te": 28}, "density_g_per_cm3": 4.661, "youngs_modulus_gpa": null, "mean_coordination": 2.139, "mean_bond_length_angstrom": 2.493, "formation_energy_ev_per_atom": 0.05, "static_dielectric_constant": 12.254, "refractive_index": 2.996, "tauc_gap_ev": null, "bulk_modulus_gpa": null, "shear_modulus_gpa": null, "electronic_dielectric_constant": 9.001, "hse06_gap_between_levels_at_gamma_ev": 1.455, "failures": [], "structure_relaxed_by_dft": {"cubic_cell_side_angstrom": 14.902, "positions_angstrom": {"As": [[9.592, 2.099, 12.824], [9.085, 11.712, 5.164], [11.792, 7.239, 11.313], [12.105, 14.019, 1.099], [0.009, 0.729, 13.8], [9.63, 2.219, 3.387], [6.307, 14.719, 1.468], [7.505, 5.106, 4.382], [14.566, 5.644, 9.96], [3.704, 4.181, 3.791], [0.574, 5.24, 0.536], [7.472, 11.575, 0.454]], "Se": [[5.955, 12.56, 10.892], [1.935, 3.23, 0.329], [0.614, 10.048, 13.604], [3.015, 11.792, 5.78], [4.219, 5.882, 9.48], [1.339, 3.796, 4.446], [10.032, 8.572, 1.405], [6.242, 3.006, 9.91], [2.319, 11.034, 10.089], [9.845, 14.419, 0.406], [12.97, 12.629, 14.26], [7.81, 10.228, 3.772], [0.873, 1.695, 11.73], [13.176, 7.51, 9.306], [10.584, 9.856, 5.522], [5.503, 4.49, 13.661], [2.983, 7.816, 8.727], [9.862, 5.545, 3.723], [13.884, 4.956, 13.627], [11.943, 3.055, 0.662], [0.873, 4.861, 6.495], [9.611, 14.845, 4.162], [3.958, 9.951, 2.644], [13.219, 6.979, 5.071], [8.832, 0.285, 6.369], [4.538, 4.731, 6.047], [0.116, 6.519, 12.217], [4.775, 13.002, 8.886], [9.364, 4.508, 12.812], [13.973, 10.298, 7.04], [11.943, 12.208, 2.692], [7.479, 2.665, 4.342], [0.477, 7.106, 6.105], [9.355, 12.412, 14.141], [11.758, 10.974, 10.772], [8.674, 10.069, 8.628], [9.915, 1.692, 10.493], [3.667, 10.571, 0.403], [3.052, 6.327, 3.025], [5.615, 1.627, 8.105], [5.933, 13.329, 3.453], [13.146, 14.33, 12.664], [5.67, 13.065, 14.74], [10.614, 14.388, 7.628], [9.68, 7.612, 10.233], [1.753, 13.994, 14.037], [13.927, 8.356, 1.112], [9.52, 11.49, 10.385], [7.681, 5.932, 7.601], [11.745, 9.327, 12.517], [14.014, 13.312, 9.381], [11.88, 1.5, 7.528], [2.492, 8.778, 14.295], [3.774, 2.736, 7.059], [6.489, 4.926, 2.122], [5.388, 6.812, 13.17], [7.805, 11.764, 7.253], [4.286, 1.118, 1.365], [11.664, 10.21, 7.586], [2.116, 10.457, 4.103], [5.093, 8.158, 5.429]], "Te": [[6.209, 6.765, 10.708], [13.164, 8.931, 3.461], [8.577, 3.679, 9.168], [13.633, 4.207, 2.184], [9.683, 4.409, 0.452], [14.207, 1.227, 6.427], [5.053, 0.2, 5.011], [2.435, 14.241, 5.183], [7.644, 8.235, 5.425], [14.278, 12.841, 6.87], [12.548, 4.066, 10.487], [13.846, 1.695, 10.012], [2.36, 14.383, 1.59], [0.41, 9.665, 11.119], [8.089, 7.757, 14.858], [11.025, 3.689, 5.056], [7.097, 1.166, 13.018], [13.838, 0.745, 3.773], [3.206, 3.647, 13.057], [10.122, 6.496, 7.942], [5.29, 7.147, 1.876], [7.748, 14.437, 10.833], [11.833, 7.114, 0.211], [1.311, 13.294, 10.751], [4.712, 9.295, 7.708], [14.26, 12.874, 3.564], [3.284, 0.054, 9.476], [7.355, 9.97, 13.31]]}}, "notes_on_the_results": {"why_null": "Values of tauc_gap_ev that aren't known to be sound are left out. Values of youngs_modulus_gpa, bulk_modulus_gpa and shear_modulus_gpa that aren't known to be sound are left out."}, "run_times": ["melt and quench on a learned NEP in LAMMPS, and an anneal on PET-MAD-S 1.6, of which only 4 hot melts are used here, 6 runs (96 to 102 atoms): 799 to 2,026 s each on 4 vCPUs (AMD EPYC, Intel Xeon).", "r²SCAN+rVV10 dynamics in the DFT code, for one of a quench's four stages, 16 runs (96 to 102 atoms): 168 to 254 s each on one H100.", "r²SCAN+rVV10 relaxation, 4 runs (96 to 102 atoms): 221 to 1,079 s each on 8 vCPUs (Intel Xeon).", "r²SCAN optical spectrum and HSE06 levels in the DFT code, 4 runs (96 to 102 atoms): 301 to 347 s each on 16 vCPUs (Intel Xeon).", "r²SCAN+rVV10 elastic constants in the DFT code, with the ions' moves proposed by the learned potential PET-MAD-S 1.6, 4 runs (96 to 102 atoms): 276 to 487 s each on 16 vCPUs (AMD EPYC, Intel Xeon).", "r²SCAN response to a field in the DFT code, 4 runs (96 to 102 atoms): 23 to 30 s each on one H100.", "r²SCAN+rVV10 force constants in the DFT code, along moves proposed by the learned potential PET-MAD-S 1.6, 4 runs (96 to 102 atoms): 146 to 221 s each on 16 vCPUs (AMD EPYC)."]}